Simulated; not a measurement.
{"formula": "Eu5(PO4)3Cl", "space_group": "P6_3/m", "property": "band gap", "method": {"name": "HSE06, without phonons or spin–orbit coupling", "program": "our DFT code", "known_error": "In our tests on three rock-salt chalcogenides of divalent europium, HSE06's gap was 1 to 1.5 eV narrower than the measured one, and we have no test on its other compounds."}, "notes": ["With divalent europium this gap depends on the code: VASP's is usually about 0.3 eV narrower than our DFT code's.", "HSE06 with spin–orbit coupling isn't set up here for magnets.", "The remaining notes are on the crystal's structure and ground state.", "r²SCAN can make the volume of a compound of divalent Eu 5% too small.", "r²SCAN puts europium's filled 4f states too high, so the real gap may be much wider than r²SCAN's.", "r²SCAN can choose the wrong magnetic order, or give one to a crystal that really has none."], "values": {"band_gap_eV": 2.97, "gap_type": "direct", "valence_top_at": "Γ", "conduction_bottom_at": "Γ", "least_direct_gap_eV": 2.97, "band_gap_with_spin_orbit_eV": null}, "structure": {"cell": {"a": 9.867, "c": 7.157}, "sites": [["Eu", "4f", "1/3", "2/3", 0.0021], ["Eu", "6h", 0.0085, 0.2548, 0.25], ["P", "6h", 0.4079, 0.3721, 0.25], ["O", "6h", 0.1436, 0.6646, 0.25], ["O", "6h", 0.5303, 0.1194, 0.25], ["O", "12i", 0.0921, 0.3586, 0.5754], ["Cl", "2b", 0, 0, 0]], "relaxed_in": "r²SCAN", "starting_structure": "a calculated one from the Materials Project"}, "ground_state": {"method": "r²SCAN", "program": "our DFT code", "energy_above_hull_meV_per_atom": 0, "band_gap_eV": 0.94, "magnetic_order": "ferromagnetic"}, "notes_on_the_results": {"notes": ["Both edges belong to the majority spin."]}, "run_times": {"this_property": ["Our DFT code, HSE06 single point with band energies (42 atoms, 3×3×3 k-mesh, bands at 4 k-points, spin-polarised): 96 s on 32 vCPUs (AMD EPYC)."]}}